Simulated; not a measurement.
{"formula": "BaFeO2Br", "space_group": "C2/m", "property": "refractive index and optical absorption", "method": {"name": "r²SCAN+U by independent particles, moved to HSE06's gap, without excitons, local fields, phonons or spin–orbit coupling", "program": "dft", "known_error": "We have no test on magnets, and in our tests on 54 other crystals with direct gaps over 1.2 eV, it missed the refractive index measured below the gap by 3% on average."}, "notes": ["In a magnet one shift for all transitions is crude, and those within an ion's own shell, which colour many such crystals, are missing. Its magnetic order, with its orbitals, has less symmetry than the given structure, and so adds to any difference between polarisations. Domains, or warmth, would average that part out.", "The onsets share the error of HSE06's gap. In our tests on 44 magnetic insulators of 3d metals, HSE06 missed the measured gap, mostly an edge of absorption, by 0.7 eV on average, and was usually too wide.", "The remaining notes are on the crystal's structure and ground state.", "In our tests on oxides, the gap in r²SCAN with a U missed measured ones by 0.5 eV on average, and was about as often too wide as too narrow.", "r²SCAN+U can choose the wrong magnetic order, or give one to a crystal that really has none."], "caution": "The crystal's structure or ground state is in some doubt; see the notes after the results.", "structure": {"cell": {"a": 10.283, "b": 4.074, "c": 10.509, "beta": 102.22}, "sites": [["Ba", "4i", 0.0974, 0, 0.2709], ["Fe", "4i", 0.3615, 0, 0.9986], ["O", "4i", 0.1828, 0, 0.0351], ["O", "4i", 0.4789, 0, 0.8702], ["Br", "4i", 0.1636, 0, 0.615]], "relaxed_in": "r²SCAN+U (U = 2.5 eV on Fe)", "starting_structure": "a guess, made by putting other elements into a structure that a learned potential had relaxed, and scaling its cell"}, "values": {"refractive_index_at_long_wavelengths": 1.9, "electronic_permittivity": 3.61, "refractive_index_at_589_nm": 1.96, "refractive_index_at_589_nm_by_polarisation": {"nearly perpendicular to the ab plane": 1.87, "at 43° from a": 1.99, "at 43° from b": 2.01}, "birefringence_at_long_wavelengths": 0.112, "birefringence_at_589_nm": 0.138, "abbe_number": 21, "onset_of_direct_absorption_at_1_per_μm_eV": 3.51, "onset_above_band_gap_eV": 0.0, "onset_of_direct_absorption_at_10_per_μm_eV": 3.77, "direct_absorption_at_589_nm_per_μm": 0, "efficiency_of_an_ideal_solar_cell_0.5_μm_thick_by_direct_absorption_percent": 1.1}, "ground_state": {"method": "r²SCAN+U", "program": "dft", "energy_above_hull_meV_per_atom": 82, "magnetic_order": "antiferromagnetic"}, "notes_on_the_results": {"notes": ["Every transition is moved up by 0.99 eV, which makes the least direct gap 3.51 eV, as in HSE06. That is also its band gap.", "The transition across r²SCAN+U's least direct gap is weak: its Kane energy 2|p|²/m is 0.09 eV, as a mean over polarisations. No transition at that point up to 3.0 eV higher has a mean Kane energy of 1 eV.", "Some polarisation reaches 1 per μm at 3.51 eV, and at 4.01 eV all of them do, a spread of 0.50 eV. The first polarisation lies at 28° from a and the last at 31° from a, 42° apart. In between, the strongest absorption falls back to 1.9 per μm, at 3.96 eV.", "Up to 11 eV, the mean ε₂, smoothed by 0.1 eV, has peaks of 0.93 at 3.8 eV, 2.8 at 5.2 eV and 5.1 at 8.9 eV.", "The remaining notes are on the crystal's structure and ground state.", "In its magnetic order, a distortion strains the crystal by up to 0.3% and shifts atoms by up to 0.02 Å, which is averaged out in the structure that is given."]}, "run_times": {"this_property": ["HSE06 single point with band energies (20 atoms, 18 k-points, bands at 8 k-points, spin-polarised): 74 s on 16 vCPUs (Intel Xeon).", "r²SCAN+U single point with independent-particle optics (20 atoms, 105 k-points, 212 bands, k·p interpolation between the k-points, spin-polarised): 4.4 min on 16 vCPUs (Intel Xeon).", "r²SCAN+U single point with independent-particle optics (20 atoms, 105 k-points, 1 k-point for the optics, 78 empty bands, spin-polarised): 1.9 min on 16 vCPUs (Intel Xeon).", "Together these used 2.0 vCPU-hours."]}}